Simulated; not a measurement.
{"formula": "SmBi2O4I", "space_group": "P4/mmm", "property": "lattice thermal conductivity", "of": {"temperature_K": 300}, "method": {"name": "the phonons' Boltzmann equation with three-phonon, four-phonon and isotope scattering, and wave-like tunnelling between branches, on forces from r²SCAN", "program": "Our DFT code, phono3py 4.13 and FourPhonon 1.3, with our own scripts for the force constants", "known_error": "In our test of r²SCAN near 300 K on 44 crystals that are bonded in three dimensions, it lay typically 13% above single crystals' measured values and 50% above polycrystals', and one in ten was off by a factor of 2."}, "notes": ["The conductivity is a mean over directions, for the perfect lattice as it is at 0 K, whether or not that survives to this temperature.", "The force constants were fitted to the forces in 90 randomly displaced supercells, with Born charges found by perturbation theory in our DFT code with r²SCAN.", "The strongest bonds set the cubic forces' share, which says little of a loosely held atom.", "The carriers' medians are weighted by the heat that each mode carries, and that of the free path needn't be the product of the other two. These medians follow whichever modes still carry the heat, so more scattering can raise them.", "The carriers' speed along a direction is only its part that way, and the figures that name no direction are of the mean.", "Branches are counted from the lowest at each wavevector.", "The phonons' mesh has 1,125 wavevectors, and a listed mode's share of the heat is that of all its equivalent wavevectors together. The modes nearest Γ also stand for the longer waves that the mesh misses, so their shares, and those of the lowest frequencies, depend on the mesh.", "Tunnelling between branches is in the conductivity, and is left out of the shares of the heat and of the medians.", "The 4f levels of Sm, which scatter phonons and hold heat in a real crystal, are left out.", "Wavevectors q are in the reciprocal axes of the conventional cell.", "The vibrations are calculated without spin–orbit coupling, which can shift them with such heavy atoms.", "Our tests of these vibrations against measurement had no crystal with a partly filled 4f shell in the core.", "The remaining notes are on the crystal's structure and ground state.", "Sm is calculated as trivalent, with its 4f electrons held in the core, so their moment and levels are left out. Its PAW file is pslibrary's, regenerated with an added f projector that was set by agreement with VASP.", "Sm's empty 4f level may really lie below the conduction band, and narrow the gap.", "The gap in r²SCAN is typically 20 to 30% too narrow, by our tests.", "With spin–orbit coupling a gap in r²SCAN is usually too narrow, so it needn't be nearer the real one than the gap without.", "The ground state's values with spin–orbit coupling are our DFT code's without it, plus the changes that VASP finds in r²SCAN, since our DFT code can't add it with our PAW files that hold 4f electrons in the core."], "caution": "The crystal's structure or ground state is in some doubt; see the notes after the results.", "structure": {"cell": {"a": 3.951, "c": 9.713}, "sites": [["Sm", "1a", 0, 0, 0], ["Bi", "2h", 0.5, 0.5, 0.2569], ["O", "4i", 0, 0.5, 0.1466], ["I", "1b", 0, 0, 0.5]], "relaxed_in": "r²SCAN", "starting_structure": "a measured one from the Crystallography Open Database"}, "values": {"conductivity_W_per_m_K": 5.6, "conductivity_by_axis_W_per_m_K": {"a": 7.9, "b": 7.9, "c": 1.2}, "isotopically_pure_conductivity_W_per_m_K": 5.7, "conductivity_in_100_nm_grains_W_per_m_K": 4.3, "conductivity_by_axis_within_one_100_nm_grain_W_per_m_K": {"a": 6.0, "b": 6.0, "c": 0.74}, "frequency_below_which_heat_is_carried_in_100_nm_grains_cm-1": {"50%": 71, "90%": 295}, "percent_of_heat_by_the_lowest_three_branches_in_100_nm_grains": 45, "lattice_thermal_diffusivity_mm2_per_s": 3.0, "isochoric_heat_capacity_MJ_per_m3_K": 1.9, "heat_carriers": {"median_free_path_nm": 19, "median_speed_km_per_s": 1.9, "median_lifetime_ps": 12, "percent_of_heat_capacity_that_carries_half_the_heat": 4.3}, "heat_carriers_along_the_best_direction": {"median_speed_km_per_s": 1.6, "median_lifetime_ps": 11, "percent_of_heat_capacity_that_carries_half_the_heat": 3.1}, "heat_carriers_along_the_worst_direction": {"median_speed_km_per_s": 1.5, "median_lifetime_ps": 33, "percent_of_heat_capacity_that_carries_half_the_heat": 0.14}, "frequency_below_which_heat_is_carried_cm-1": {"50%": 62, "90%": 258}, "percent_of_heat_by_frequency_cm-1": {"0 to 50": 39, "50 to 100": 41, "100 to 150": 7, "150 to 200": 2, "200 to 250": 1, "250 to 300": 3, "300 to 350": 4, "over 350": 3}, "percent_of_heat_by_branch": {"1": 14, "2": 23, "3": 18, "4": 7, "5": 6, "6": 6, "7 to 24": 26}, "modes_that_carry_the_most_heat": [{"branch": 2, "at": "q = (1/15, 0, 0)", "equivalent_wavevectors": 4, "frequency_cm-1": 17, "speed_km_per_s": 2.8, "lifetime_ps": 150, "percent_of_heat": 3.5}, {"branch": 3, "at": "q = (1/15, 0, 0)", "equivalent_wavevectors": 4, "frequency_cm-1": 25, "speed_km_per_s": 4.3, "lifetime_ps": 49, "percent_of_heat": 2.7}, {"branch": 1, "at": "q = (1/15, 0, 1/5)", "equivalent_wavevectors": 8, "frequency_cm-1": 18, "speed_km_per_s": 2.0, "lifetime_ps": 96, "percent_of_heat": 2.2}, {"branch": 3, "at": "q = (1/15, 1/15, 1/5)", "equivalent_wavevectors": 8, "frequency_cm-1": 39, "speed_km_per_s": 3.7, "lifetime_ps": 23, "percent_of_heat": 1.6}, {"branch": 2, "at": "q = (1/15, 1/15, 0)", "equivalent_wavevectors": 4, "frequency_cm-1": 18, "speed_km_per_s": 2.2, "lifetime_ps": 110, "percent_of_heat": 1.4}, {"branch": 3, "at": "q = (1/15, 1/15, 0)", "equivalent_wavevectors": 4, "frequency_cm-1": 37, "speed_km_per_s": 4.1, "lifetime_ps": 30, "percent_of_heat": 1.4}, {"branch": 2, "at": "q = (2/15, 1/15, 0)", "equivalent_wavevectors": 8, "frequency_cm-1": 30, "speed_km_per_s": 2.4, "lifetime_ps": 50, "percent_of_heat": 1.3}, {"branch": 2, "at": "q = (1/15, 0, 1/5)", "equivalent_wavevectors": 8, "frequency_cm-1": 20, "speed_km_per_s": 2.4, "lifetime_ps": 33, "percent_of_heat": 1.2}], "heat_capacity_weighted_anharmonic_linewidth_percent_of_frequency": 3.1, "cubic_forces_at_classical_thermal_displacements_percent_of_harmonic": 16, "four_phonon_percent_of_heat_carrying_phonons_scattering": 15, "tunnelling_percent_of_conductivity": 3}, "ground_state": {"method": "r²SCAN", "program": "our DFT code", "energy_above_hull_meV_per_atom": 0, "magnetic_order_without_4f_moments": "none"}, "notes_on_the_results": {"notes": ["The conductivity would be 25% higher without four-phonon scattering, and 2% lower in the relaxation-time approximation.", "Our own correction for the longest sound waves, which phono3py's mesh samples poorly, gives 7% of the conductivity.", "The grains' walls are taken to scatter every phonon. The conductivity in grains includes 0.20 W/(m K) of tunnelling, which was calculated again with the walls' scattering added to the modes' widths. The values by axis within one grain include tunnelling.", "Tunnelling isn't calculated again for the mean values without four-phonon scattering and with one isotope of each element, but is held at 0.20 W/(m K).", "By the fitted force constants, the lowest optical mode at Γ is 54 cm⁻¹, moving the atoms mostly perpendicular to c, with 82% of its kinetic energy on I and 15% on Bi; and the lowest mode of the waves that double the cell, at Z, is 22 cm⁻¹, moving the atoms mostly perpendicular to c, with 69% of its kinetic energy on Bi and 23% on Sm. Under 40 cm⁻¹ the fit can be off by tens of cm⁻¹, and can hide a weak instability. A mode can be low because its atoms are heavy, so these shares needn't show which atom is held most loosely.", "A separate calculation of its harmonic spectrum, by frozen waves, found no imaginary mode at its own wavevectors.", "The remaining notes are on the crystal's structure and ground state.", "The ground state's band edges weren't searched for again with spin–orbit coupling, so its gap with that may be too wide."]}, "run_times": {"this_property": ["Drawing of randomly displaced supercells: 2 s on 4 vCPUs (AMD EPYC).", "Our DFT code, r²SCAN single point, 66 runs: from 15 s (24 atoms, 12 k-points) to 36 s (32 atoms, 12 k-points) on 4 vCPUs (AMD EPYC), summing to 29 min.", "Our DFT code, r²SCAN single point, 28 runs: from 7 s (40 atoms, 10 k-points) to 24 s (40 atoms, 3×3×3 k-mesh) on 16 vCPUs (AMD EPYC), summing to 6.4 min.", "Our DFT code, r²SCAN DFPT permittivity and Born charges with their ground state (8 atoms, 100 k-points, 400-point k-mesh for the field's response in a reduced basis, 864-point k-mesh for the sum of the electric susceptibility): 2.3 min on 4 vCPUs (AMD EPYC).", "phono3py and FourPhonon, phonon Boltzmann transport with three-phonon scattering and randomly sampled four-phonon processes, after a fit of force constants to given forces (8 atoms, 1,125 three-phonon q-points): 2.3 min on 16 vCPUs (Intel Xeon).", "Together these used 4.4 vCPU-hours."]}}